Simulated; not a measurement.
{"formula": "SrRu2O6", "space_group": "P-31m", "property": "electronic permittivity and Born charges", "method": {"name": "HSE06 perturbation theory, with the ions held, on the structure from r²SCAN, in its magnetic order", "program": "dft", "known_error": "In our tests of HSE06 on 15 magnetic insulators, beside four in which it gave no value or didn't finish, the electronic permittivity was typically 6% from the measured one, and no crystal's mean error was much over 10%, except in two compounds of Eu, whose values were 20 and 51% too high, but no tested crystal had a moment on a 4d or 5d metal."}, "notes": ["The indices and the reflectance, at normal incidence, hold well below the gap and above the vibrations, and the polarisability is by Clausius and Mossotti's relation. A single permittivity is a mean over directions, and the single index and the reflectance follow from the mean electronic permittivity. The principal indices are listed lowest first, and the birefringence is their spread.", "Tensors have x along a and y in the plane of a and b, and a Born tensor is that of the atom at its site's listed position, with a row for each direction of the field.", "The structure's stability wasn't tested in HSE06.", "The remaining notes are on the crystal's structure and ground state.", "r²SCAN can choose the wrong magnetic order, or give one to a crystal that really has none."], "caution": "Some of these results are doubtful; see the notes after them.", "structure": {"cell": {"a": 5.216, "c": 5.254}, "sites": [["Sr", "1a", 0, 0, 0], ["Ru", "2d", "1/3", "2/3", 0.5], ["O", "6k", 0.379, 0, 0.2998]], "relaxed_in": "r²SCAN", "starting_structure": "a calculated one from the Materials Project"}, "values": {"electronic_permittivity": 6.36, "refractive_index": 2.52, "principal_refractive_indices": [1.83, 2.804, 2.804], "birefringence": 0.974, "reflectance_below_the_gap": 0.187, "electronic_polarisability_Å3_per_formula_unit": 18.9, "electronic_permittivity_tensor": [[7.86, 0, 0], [0, 7.86, 0], [0, 0, 3.35]], "born_charges_e": [{"site": "Sr", "mean": 2.83, "tensor": [[2.47, 0, 0], [0, 2.47, 0], [0, 0, 3.55]]}, {"site": "Ru", "mean": 6.37, "tensor": [[8.28, 0, 0], [0, 8.28, 0], [0, 0, 2.57]]}, {"site": "O", "mean": -2.6, "tensor": [[-1.42, 0, -0.49], [0, -4.92, 0], [-0.59, 0, -1.45]]}]}, "ground_state": {"method": "r²SCAN", "program": "dft", "energy_above_hull_meV_per_atom": 0, "magnetic_order": "antiferromagnetic"}, "notes_on_the_results": {"notes": ["Where the gap without exact exchange is narrow or closed, as it is here, HSE06's electronic permittivity can be far off.", "The remaining notes are on the crystal's structure and ground state.", "Without a U, the gap in r²SCAN of a compound with moments on an open d shell can be several times too narrow.", "The ground state leaves out spin–orbit coupling, which is strong on Ru, and can change or remove the moments, and with them the order and any gap."]}, "run_times": {"this_property": ["HSE06 single point (18 atoms, 48 k-points, spin-polarised): 1.9 min on 16 vCPUs (AMD EPYC).", "HSE06 DFPT permittivity and Born charges with their ground state (18 atoms, 48 k-points, spin-polarised): 30 min on 16 vCPUs (AMD EPYC).", "Together these used 8.6 vCPU-hours."]}}